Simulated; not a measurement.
{"formula": "Mn2Fe2Ru", "space_group": "C2/m", "property": "Mössbauer parameters", "of": {"nucleus": "99Ru"}, "method": {"name": "r²SCAN", "program": "dft", "known_error": "In our tests its isomer shifts missed 11 measured ones by 0.06 mm/s on average, of a range of 1.9."}, "notes": ["The parameters are for atoms at rest. Velocities are for the γ ray of 89.4 keV. The coupling is eQVzz, for the excited level's tabulated quadrupole moment Q of +231 mb (Stone, IAEA, INDC(NDS)-0833, 2021).", "The hyperfine field rests on the calculated magnetic order, leaves out its orbital and dipolar parts, which can be as large, and isn't given as a value. In our tests on two oxides, with parallel spins, it was 0.9 and 2.9 times the measured one.", "The isomer shift is against Ru metal, from the density at the nucleus by a straight line that is fitted to the measured shifts of 11 sites. Four of those are complex ions, which we calculated in salts of our own choice. We haven't compared this nucleus's calculated couplings with measured ones.", "The gradients are those of the magnetic state, whose order, uneven filling of the orbitals or slight distortion can give a site a gradient or an asymmetry that the structure's symmetry forbids.", "The remaining notes are on the crystal's structure and ground state.", "r²SCAN puts the magnetic metals Cr, Fe and Co too low in energy beside many of their compounds, so one that has been made can seem unstable, most of all where that element is among its competing phases.", "r²SCAN can give a metal moments that are too large, or that the real one lacks, and can choose the wrong order.", "r²SCAN's large moments on Mn made several metals' volumes over 5% too large in our tests."], "caution": "The crystal's structure or ground state is in some doubt; see the notes after the results.", "values": {"sites": {"Ru": {"isomer_shift_mm_per_s": -0.07, "quadrupole_coupling_mm_per_s": 0.28, "Vzz_1e21_V_per_m2": 3.61, "asymmetry": 0.43, "Vzz_axis": "at 83° to its shortest bond (to Fe)", "contact_hyperfine_field_T": null}}}, "structure": {"cell": {"a": 14.704, "b": 3.061, "c": 5.826, "beta": 101.09}, "sites": [["Mn", "4i", -0.0045, 0, 0.2527], ["Mn", "4i", 0.2006, 0, 0.8498], ["Fe", "4i", 0.1998, 0, 0.3648], ["Fe", "4i", 0.3945, 0, 0.4622], ["Ru", "4i", 0.397, 0, 0.9393]], "relaxed_in": "r²SCAN", "starting_structure": "a calculated one from the Alexandria database"}, "ground_state": {"method": "r²SCAN", "program": "dft", "energy_above_hull_meV_per_atom": 89, "magnetic_order": "antiferromagnetic"}, "notes_on_the_results": {"notes": ["At Ru the calculation gives a contact hyperfine field of size 9.9 T.", "By Löwdin's projections, Ru's d orbitals hold 7.56 electrons, and dxy + dx²−y² − (dxz + dyz)/2 − dz² is 0.00, with z along the axis of Vzz. These counts move charge from anions to cations, so they compare only between sites with like neighbours, and to about 0.03 electron. A positive imbalance makes Vzz more positive, but uneven p orbitals, which aren't counted, often outweigh it.", "The remaining notes are on the crystal's structure and ground state.", "The crystal's relaxation moved far from the starting structure."]}, "run_times": {"this_property": ["r²SCAN single point with electric field gradients, 2 runs (20 atoms, spin-polarised): 1.8 min (400 k-points) and 3.0 min (750 k-points) on 16 vCPUs (Intel Xeon).", "r²SCAN single point (20 atoms, 400 k-points, spin-polarised): 2.2 min on 16 vCPUs (Intel Xeon).", "Together these used 1.9 vCPU-hours."]}}